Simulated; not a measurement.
{"formula": "NH4YbCl3", "space_group": "R3", "property": "refractive index and optical absorption", "method": {"name": "r²SCAN with spin–orbit coupling, by independent particles, with the shift that would give HSE06's gap without the coupling, and without excitons, local fields or phonons", "program": "dft"}, "notes": ["Optical spectrum by independent particles, in the DFT code with r²SCAN and spin–orbit coupling, on the structure that r²SCAN relaxed, without excitons, local fields or phonons. Each transition is smeared by 0.1 eV, which limits how well an onset is placed.", "The remaining notes are on the crystal's structure and ground state.", "r²SCAN binds trivalent Yb too weakly, by about 0.6 eV for each Yb atom beyond its usual error, and divalent YbCl₂ by 0.4, in our tests against measurement.", "r²SCAN puts ytterbium's filled 4f states too high, so the real gap may be much wider than r²SCAN's.", "The ground state's two gaps alone don't show whether spin–orbit coupling has inverted the bands.", "With spin–orbit coupling a gap in r²SCAN is usually too narrow, unless the bands are inverted, so it needn't be nearer the real one than the gap without."], "caution": "Some of these results are doubtful; see the notes after them.", "values": {"refractive_index_at_589_nm": null, "onset_of_direct_absorption_at_1_per_μm_eV": null}, "structure": {"cell": {"a": 7.38, "c": 9.845}, "sites": [["N", "3a", 0, 0, 0], ["H", "3a", 0, 0, 0.1041], ["H", "9b", 0.133, 0.001, 0.9671], ["Yb", "3a", 0, 0, 0.4594], ["Cl", "9b", 0.0072, 0.4577, 0.951]], "relaxed_in": "r²SCAN", "starting_structure": "a calculated one from the Open Quantum Materials Database"}, "ground_state": {"method": "r²SCAN", "program": "dft", "energy_above_hull_meV_per_atom": 24, "magnetic_order": "none"}, "notes_on_the_results": {"notes": ["Since the unshifted direct gap with the coupling is so narrow, none of the figures in these notes is given as a value.", "Every transition is moved up by 2.17 eV, which without the coupling would make the least direct gap 2.73 eV, as in HSE06. The coupling narrows r²SCAN's least direct gap by 0.46 eV, to 0.10 eV, which the shift makes 2.27 eV. It narrows r²SCAN's band gap by 0.45 eV, and the same change turns the 2.71 eV in HSE06 into 2.27 eV.", "Averaged over polarisations, absorption reaches 1 per μm (10⁴ cm⁻¹) at 2.27 eV, which is at the band gap of 2.27 eV, and 10 per μm at 3.55 eV. At 589 nm (2.10 eV) there is none.", "All polarisations reach 1 per μm together, at 2.27 eV.", "Up to 9 eV, the mean ε₂, smoothed by 0.1 eV, has peaks of 0.85 at 2.5 eV and 1.0 at 3.7 eV.", "With the ions held, the mean permittivity is 2.90 in the static limit, for a long-wave index of 1.70 and a birefringence of 0.004. At 589 nm the mean refractive index is 1.83 (1.83 across c and 1.84 along c), with a birefringence of 0.006. The mean index doesn't rise from 656 nm to 486, where it is 1.78 and 1.74, so it has no Abbe number.", "Sunlight (AM1.5G) offers 9.5 mA/cm² above the band gap of 2.27 eV, of which a film 500 nm thick on a mirror, with no reflection at its front, absorbs 9.2. With only the radiative loss of a perfect absorber with that gap, the film's efficiency would be 16.6%.", "Without the coupling, by the same functional and shift, absorption would reach 1 per μm at 3.14 eV, which is 0.43 eV above its band gap of 2.71 eV; the spread between polarisations would be 0.17 eV; the index at 589 nm would be 1.69; the film's efficiency would be 4.5%.", "The shift exceeds the unshifted direct gap with the coupling, so the strength of the absorption near the edge is uncertain. With the coupling the unshifted direct gap is under 0.15 eV. In this sum one k-point at so narrow a gap stands for its whole cell of the mesh, or is missed, so the absorption near the edge and the permittivity can be out several times over. r²SCAN misplaces the f levels of Yb, so the transitions from or to them are unreliable."], "on_the_method": {"known_error": "Our tests don't cover a spectrum that fails its checks."}}, "run_times": {"this_property": ["r²SCAN single point, 2 runs (9 atoms): 8 s (54 k-points) and 14 s (250 k-points) on 4 vCPUs (Intel Xeon).", "HSE06 single point with band energies (9 atoms, 108 k-points, bands at 3 k-points): 59 s on 16 vCPUs (Intel Xeon).", "r²SCAN+SOC single point with band energies (9 atoms, 108 k-points, with a search for the band edges over many further k-points): 7 s on 16 vCPUs (Intel Xeon).", "r²SCAN+SOC single point with independent-particle optics (9 atoms, 256 k-points, 6,912-point k-mesh for the optics, 74 empty bands): 26 min on 16 vCPUs (Intel Xeon).", "r²SCAN single point with independent-particle optics (9 atoms, 256 k-points, 6,912-point k-mesh for the optics, 64 bands): 1.7 min on 16 vCPUs (Intel Xeon).", "r²SCAN single point with independent-particle optics (9 atoms, 250 k-points, 64 bands, k·p interpolation between the k-points): 76 s on 4 vCPUs (Intel Xeon).", "Together these used 7.9 vCPU-hours."]}}